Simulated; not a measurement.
{"formula": "Na6VBr6Cl2", "space_group": "Fm-3m", "property": "refractive index and optical absorption", "method": {"name": "r²SCAN+U+rVV10 by independent particles, moved to HSE06's gap, without excitons, local fields, phonons or spin–orbit coupling", "program": "dft", "known_error": "We have no test on magnets, and in our tests on 54 other crystals with direct gaps over 1.2 eV, it missed the refractive index measured below the gap by 3% on average."}, "notes": ["In a magnet one shift for all transitions is crude, and those within an ion's own shell, which colour many such crystals, are missing.", "The onsets share the error of HSE06's gap. In our tests on 44 magnetic insulators of 3d metals, HSE06 missed the measured gap, mostly an edge of absorption, by 0.7 eV on average, and was usually too wide.", "The remaining notes are on the crystal's structure and ground state.", "In our tests on five chlorides and bromides, the gap in r²SCAN with a U was up to 1.5 eV too narrow.", "r²SCAN+U+rVV10 can choose the wrong magnetic order, or give one to a crystal that really has none."], "caution": "Some of these results are doubtful; see the notes after them.", "values": {"refractive_index_at_long_wavelengths": 1.68, "electronic_permittivity": 2.83, "refractive_index_at_589_nm": 1.71, "abbe_number": 41, "onset_of_direct_absorption_at_1_per_μm_eV": 5.67, "onset_above_band_gap_eV": 1.39, "onset_of_direct_absorption_at_10_per_μm_eV": 6.24, "direct_absorption_at_589_nm_per_μm": 0, "efficiency_of_an_ideal_solar_cell_0.5_μm_thick_by_direct_absorption_percent": 0.0}, "structure": {"cell": {"a": 11.509}, "sites": [["Na", "24d", 0, 0.25, 0.25], ["V", "4a", 0, 0, 0], ["Br", "24e", 0.233, 0, 0], ["Cl", "8c", 0.25, 0.25, 0.25]], "relaxed_in": "r²SCAN+U+rVV10 (U = 1 eV on V)", "starting_structure": "a calculated one, made by putting other elements into a structure from the Materials Project or the Crystallography Open Database and relaxing it with the learned potential PET-OMat"}, "ground_state": {"method": "r²SCAN+U+rVV10", "program": "dft", "energy_above_hull_meV_per_atom": 18, "magnetic_order": "antiferromagnetic", "kind_of_order_is_decided_in_this_method": false}, "notes_on_the_results": {"notes": ["Every transition is moved up by 1.04 eV, which makes the least direct gap 4.27 eV, as in HSE06. That is also its band gap.", "The transition across r²SCAN+U+rVV10's least direct gap is forbidden or nearly so: its Kane energy 2|p|²/m is under 0.01 eV. The first transition at that point whose mean Kane energy is 1 eV or more lies 2.53 eV higher.", "Direct absorption that is under 1 per μm, but can still matter in a thick piece, begins at the least direct gap of 4.27 eV.", "The polarisations' onsets lie close together: their spread, from where one reaches 1 per μm to where all do, is 0.01 eV.", "Up to 11 eV, the mean ε₂, smoothed by 0.1 eV, has peaks of 2.6 at 7.4 eV, 2.7 at 8.0 eV and 4.8 at 9.8 eV.", "The order of its spins splits polarisations that the given structure makes alike, so the spread of the onsets is unsure, and the birefringence may owe something to that order.", "The remaining notes are on the crystal's structure and ground state.", "The magnetic order is undecided, since the lowest states are too close to rank with confidence. The spins lie 8.1 Å or more apart and hardly couple, so they would be paramagnetic at all but the lowest temperatures.", "The gap depends on the order: in r²SCAN+U+rVV10 and on the same k-points, another state, with a net moment of 3.0 μB per formula unit, has a gap that is 0.08 eV narrower."]}, "run_times": {"this_property": ["HSE06 single point with band energies (30 atoms, 8 k-points, bands at 3 k-points, spin-polarised): 57 s on 16 vCPUs (Intel Xeon).", "r²SCAN+U+rVV10 single point with independent-particle optics (30 atoms, 64 k-points, 271 bands, k·p interpolation between the k-points, spin-polarised): 3.5 min on 16 vCPUs (Intel Xeon).", "r²SCAN+U+rVV10 single point with independent-particle optics (30 atoms, 64 k-points, 1 k-point for the optics, 70 empty bands, spin-polarised): 49 s on 16 vCPUs (Intel Xeon).", "Together these used 84 vCPU-minutes."]}}